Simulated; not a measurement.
{"material": "Zr₅Si₃ on CdSe(000-1)", "family": "semiconductors under one contact", "design": {"semiconductor": "CdSe", "face": "(000-1)", "contact": "Zr5Si3"}, "name": "Zr₅Si₃ on CdSe(000-1)", "semiconductor": "CdSe", "semiconductor_face": "(000-1)", "contact": "Zr5Si3", "contact_structure": "Mn₅Si₃ type", "contact_space_group": "P6_3/mcm", "spin": "none, so any magnetic order is left out", "terminating_element": null, "segregated_element": null, "method": "Periodic cells of alternating semiconductor and contact, each with two interfaces and its own orientation of the contact, which takes the strain. The learned potential PET-MAD chose each cell's endings and arrangement. Our DFT code then relaxed all but the semiconductor's middle in r²SCAN (PAW, 480 eV). A barrier joins r²SCAN's Fermi level to the bulk's HSE06 band edges through the electrostatic potential in that middle, with spin–orbit coupling in the valence edge. It is the named face's, and the interface energy is the mean of that face's and the opposite one's. The interface energy is against the bulk semiconductor and the strained contact, whose strain energy is the learned potential's, at the chemical potentials given, which are in the middle of any range that is left free, and against the pure element for any added atoms. That with no reservoir has each cell at the potentials that favour it least, of those that the two crystals allow. A relaxation has settled once its forces are under 0.12 eV/Å and the next step promises under 0.03 eV, or once they are under 0.35 eV/Å and two steps have gained under 0.03 eV.", "check_against_measurements": {"summary": "The calculated electron barriers were compared with 84 published values, for cleanly laid metals and a few silicides on 16 semiconductors, and their difference between two semiconductors under one contact was 0.42 eV off (root mean square), or 0.38 eV without two partly finished cases. Diamond, SiC, GaN and ZnO were then set aside, as their barriers had been 0.6 to 1.2 eV off in separate checks of changing the contact, and on the other eleven it was 0.30 eV off, against 0.58 eV for predicting none, with barriers that were 0.16 eV too low on average, and nearly 0.4 eV on ZnS, ZnTe and CdTe. The difference between two contacts on one III–V crystal was worse than predicting none, and so was that between two nitrides or other such compounds on Si or Ge. On Ge, counting a later comparison, six of the seven contacts that were calculated under 0.35 eV measure 0.49 to 0.60. The ordered alloys, InAs, GaSb, AlSb, AlP, BP, BAs, BeTe, CdSe, the polar faces of CdS, compound contacts on any of these but Si and Ge, hole barriers, interface energies and the effect of changing the face are unchecked.", "properties": {"electron barrier": {"bar": "missed, with an error in a change of 0.42 eV, against a bar of 0.40 and 1.50 for predicting no change, once two partly finished cases are counted", "least_change_taken_as_resolved": "0.45 eV"}}, "failed": {"a barrier's change between two contacts on one III–V crystal": "an error in a change of 0.22 eV, against a bar of 0.40 and 0.17 for predicting no change", "a barrier's change between two nitrides or other such compounds on Si or Ge": "an error in a change of 0.36 eV, against a bar of 0.40 and 0.26 for predicting no change"}}, "notes": ["on this polar face the barrier is rough, as the potential's slope in the semiconductor's middle is followed in a straight line to the face", "every interface is clean and at 0 K; the search lets the outer 3 to 4 Å of each crystal mix, which for a reactive metal can take up most or all of the contact, as that may be only 11 Å thick", "the search is short and can miss the lowest arrangement, and the barriers have no image lowering or band bending", "the k-mesh is shifted to leave out the zone's centre, so states at a band's very edge aren't sampled; a negative barrier means that the Fermi level lies in the band, and its size is rough", "VASP supplied the band edges' small steps from the k-mesh to the true extrema, and the spin–orbit shift", "the search could add or remove outer atoms, so the element that meets the contact needn't be the one that usually ends this face"], "caution": "Some of these results are doubtful; see the notes after them.", "electron_barrier_eV": 0.34, "hole_barrier_eV": 1.08, "hse06_band_gap_eV": 1.41, "interface_energy_J_per_m2": -0.69, "interface_energy_with_no_reservoir_J_per_m2": 0.4, "values_are": "means over the cells", "cells_without_a_result": 0, "barrier_standard_error_eV": 0.14, "barrier_standard_error_is": "from the 0.14 eV by which such a contact's cells usually scatter", "chemical_potentials_against_the_elements_eV": {"Cd": -0.76, "Se": -0.76, "Zr": -0.7, "Si": -1.17}, "cells": [{"contact_face": "(0001)", "contact_strains_percent": [-5.9, -5.9], "area_angstrom2": 49.1, "formula": "Cd20Se26Si15Zr28", "electron_barrier_eV": 0.34, "hole_barrier_eV": 1.08, "interface_energy_J_per_m2": -0.69, "rough_electron_barrier_at_the_opposite_face_eV": -0.74, "depth_of_the_deepest_atom_whose_bonding_differs_from_the_bulks_angstrom": 3.5, "k_mesh": [4, 4, 1], "largest_force_eV_per_angstrom": 0.083, "relaxation_settled": true, "thickest_mixed_layer_angstrom": 0.8, "contact_atoms": 43, "contact_atoms_over_3.6_angstrom_from_the_semiconductors": 28, "structure_from_the_learned_potential": {"lattice_angstrom": [[6.519, 3.764, 0.0], [-6.519, 3.764, 0.0], [0.793, -2.096, 42.909]], "species": ["Zr", "Zr", "Zr", "Si", "Si", "Si", "Zr", "Zr", "Zr", "Zr", "Se", "Zr", "Se", "Se", "Se", "Cd", "Cd", "Cd", "Se", "Se", "Se", "Cd", "Cd", "Cd", "Se", "Se", "Se", "Cd", "Cd", "Cd", "Se", "Se", "Se", "Cd", "Cd", "Cd", "Se", "Se", "Se", "Cd", "Cd", "Cd", "Se", "Se", "Se", "Cd", "Cd", "Cd", "Se", "Se", "Se", "Cd", "Cd", "Se", "Se", "Se", "Se", "Zr", "Zr", "Zr", "Zr", "Si", "Si", "Si", "Zr", "Zr", "Zr", "Si", "Si", "Si", "Zr", "Zr", "Zr", "Zr", "Zr", "Si", "Si", "Zr", "Zr", "Zr", "Si", "Zr", "Zr", "Si", "Si", "Si", "Zr", "Zr", "Zr"], "cartesian_positions_angstrom": [[1.351, 1.092, -16.485], [-0.577, 4.427, -16.487], [2.253, 3.836, -15.63], [-2.797, 5.429, -15.534], [1.105, 6.194, -15.54], [-0.211, 2.414, -14.753], [-2.874, 2.839, -14.801], [5.345, 3.66, -14.804], [1.951, 1.677, -13.336], [0.233, 4.655, -13.337], [3.196, 4.383, -13.087], [-1.116, 1.89, -12.254], [-2.358, 4.276, -12.242], [0.329, 7.15, -12.24], [0.95, 3.088, -11.206], [-2.125, 3.844, -9.462], [0.091, 7.534, -9.452], [2.155, 3.758, -8.907], [2.228, 1.16, -8.406], [-2.111, 1.298, -8.628], [-0.062, 5.12, -8.403], [2.173, 1.255, -5.757], [-2.173, 1.255, -5.757], [0.0, 5.018, -5.757], [-2.173, 3.764, -4.877], [0.0, 0.0, -4.877], [2.173, 3.764, -4.877], [-2.173, 3.764, -2.212], [0.0, 0.0, -2.212], [2.173, 3.764, -2.212], [2.173, 1.255, -1.332], [-2.173, 1.255, -1.332], [0.0, 5.018, -1.332], [2.173, 1.255, 1.332], [-2.173, 1.255, 1.332], [0.0, 5.018, 1.332], [-2.173, 3.764, 2.212], [0.0, 0.0, 2.212], [2.173, 3.764, 2.212], [-2.173, 3.764, 4.877], [0.0, 0.0, 4.877], [2.173, 3.764, 4.877], [2.173, 1.255, 5.757], [-2.173, 1.255, 5.757], [0.0, 5.018, 5.757], [2.021, 1.158, 8.412], [-2.082, 1.196, 8.398], [0.002, 5.123, 8.401], [-0.063, 7.49, 9.428], [-2.177, 3.79, 9.271], [2.198, 3.738, 9.273], [2.599, 3.551, 11.8], [-2.211, 4.234, 11.797], [-5.108, 4.551, 12.241], [-2.106, 1.807, 13.084], [0.502, 4.781, 13.083], [-2.544, 6.067, 13.949], [0.458, 2.252, 14.233], [-4.337, 2.987, 14.248], [4.385, 4.395, 15.629], [-0.53, 5.356, 15.625], [-6.07, 4.017, 16.046], [1.773, 3.985, 16.109], [-2.186, 3.301, 16.134], [-3.697, 5.389, 16.382], [-0.062, 2.548, 17.438], [2.164, 6.186, 17.443], [-2.23, 1.701, 19.129], [-4.857, 4.716, 18.83], [0.36, 4.734, 19.143], [-0.71, 7.11, 18.538], [2.682, 3.398, 19.064], [-2.231, 4.38, 19.07], [0.021, 2.304, 20.47], [2.018, 6.383, 20.472], [1.724, 3.991, 21.803], [-6.102, 3.994, 22.392], [4.351, 4.29, 21.813], [-0.619, 5.367, 21.822], [-3.791, 5.328, 21.955], [-2.192, 3.243, 21.817], [2.268, 6.119, 23.448], [-0.064, 2.654, 23.449], [-2.125, 1.796, 25.184], [-4.743, 4.772, 24.6], [0.506, 4.766, 25.194], [-0.587, 7.173, 25.098], [2.827, 3.449, 24.73], [-2.104, 4.463, 24.732]]}, "structure_relaxed_in_r2scan": {"lattice_angstrom": [[6.519, 3.764, 0.0], [-6.519, 3.764, 0.0], [0.784, -2.03, 43.017]], "species": ["Zr", "Zr", "Zr", "Si", "Si", "Si", "Zr", "Zr", "Zr", "Zr", "Se", "Zr", "Se", "Se", "Se", "Cd", "Cd", "Cd", "Se", "Se", "Se", "Cd", "Cd", "Cd", "Se", "Se", "Se", "Cd", "Cd", "Cd", "Se", "Se", "Se", "Cd", "Cd", "Cd", "Se", "Se", "Se", "Cd", "Cd", "Cd", "Se", "Se", "Se", "Cd", "Cd", "Cd", "Se", "Se", "Se", "Cd", "Cd", "Se", "Se", "Se", "Se", "Zr", "Zr", "Zr", "Zr", "Si", "Si", "Si", "Zr", "Zr", "Zr", "Si", "Si", "Si", "Zr", "Zr", "Zr", "Zr", "Zr", "Si", "Si", "Zr", "Zr", "Zr", "Si", "Zr", "Zr", "Si", "Si", "Si", "Zr", "Zr", "Zr"], "cartesian_positions_angstrom": [[1.346, 1.083, -16.474], [-0.565, 4.385, -16.468], [2.252, 3.82, -15.634], [-2.803, 5.4, -15.545], [1.083, 6.179, -15.503], [-0.221, 2.394, -14.752], [-2.895, 2.814, -14.799], [5.328, 3.627, -14.813], [1.942, 1.661, -13.354], [0.179, 4.637, -13.328], [3.243, 4.336, -13.108], [-1.139, 1.89, -12.264], [-2.411, 4.234, -12.212], [0.31, 7.12, -12.209], [0.951, 3.078, -11.215], [-2.074, 3.836, -9.449], [0.103, 7.59, -9.474], [2.175, 3.769, -8.951], [2.264, 1.171, -8.386], [-2.1, 1.303, -8.56], [-0.027, 5.158, -8.386], [2.173, 1.255, -5.757], [-2.173, 1.255, -5.757], [0.0, 5.018, -5.757], [-2.173, 3.764, -4.877], [0.0, 0.0, -4.877], [2.173, 3.764, -4.877], [-2.173, 3.764, -2.212], [0.0, 0.0, -2.212], [2.173, 3.764, -2.212], [2.173, 1.255, -1.332], [-2.173, 1.255, -1.332], [0.0, 5.018, -1.332], [2.173, 1.255, 1.332], [-2.173, 1.255, 1.332], [0.0, 5.018, 1.332], [-2.173, 3.764, 2.212], [0.0, 0.0, 2.212], [2.173, 3.764, 2.212], [-2.173, 3.764, 4.877], [0.0, 0.0, 4.877], [2.173, 3.764, 4.877], [2.173, 1.255, 5.757], [-2.173, 1.255, 5.757], [0.0, 5.018, 5.757], [2.046, 1.17, 8.431], [-2.096, 1.224, 8.407], [-0.005, 5.121, 8.414], [-0.066, 7.506, 9.381], [-2.168, 3.795, 9.251], [2.197, 3.748, 9.258], [2.639, 3.614, 11.796], [-2.168, 4.25, 11.821], [-4.994, 4.37, 12.188], [-2.037, 1.815, 13.062], [0.484, 4.706, 13.096], [-2.665, 6.123, 13.925], [0.522, 2.07, 14.12], [-4.314, 2.901, 14.295], [4.499, 4.433, 15.614], [-0.602, 5.412, 15.59], [-5.964, 4.032, 16.179], [1.726, 4.056, 15.751], [-2.266, 3.32, 16.265], [-3.66, 5.53, 16.426], [-0.012, 2.705, 17.408], [2.152, 5.937, 17.489], [-2.226, 1.627, 19.175], [-4.961, 4.623, 18.635], [0.409, 4.656, 19.332], [-0.789, 6.969, 18.458], [2.74, 3.233, 19.374], [-2.264, 4.297, 19.111], [0.019, 2.157, 20.541], [1.995, 6.479, 20.54], [1.65, 4.027, 21.837], [-6.123, 4.024, 22.557], [4.308, 4.318, 22.068], [-0.661, 5.441, 21.772], [-3.809, 5.358, 22.134], [-2.193, 3.266, 21.888], [2.243, 6.129, 23.559], [-0.083, 2.72, 23.571], [-2.139, 1.849, 25.337], [-4.768, 4.804, 24.712], [0.498, 4.798, 25.393], [-0.604, 7.202, 25.285], [2.825, 3.501, 24.873], [-2.102, 4.541, 24.789]]}}], "notes_on_the_results": {"notes": ["in cell 1 the two interfaces together are rich in the semiconductor's anions, as the search could choose among a face's endings and add atoms; a real contact with fewer to draw on could have another barrier", "a negative interface energy may mean that the two crystals gain by reacting, or may come from where a free chemical potential was put in its range. The barrier is that of the arrangements found, and another search could give a different one", "the search could add or remove atoms at the chemical potentials given, as if from a reservoir, and the interface energy includes what that gained; had the two crystals been their only source, with pure elements left over, the same cells would give 0.40 J/m², or less if those elements reacted in turn", "the calculated gap is 0.2 to 0.4 eV narrower than the measured one"]}, "run_times": ["structure search with the learned potential PET-MAD (89 atoms): 809 s on 16 vCPUs (AMD EPYC).", "r²SCAN relaxation in our DFT code (89 atoms): 199 s on 16 vCPUs (AMD EPYC).", "r²SCAN single point in our DFT code (89 atoms): 458 s on 16 vCPUs (Intel Xeon)."]}